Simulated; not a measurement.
{"formula": "Cd4OS3", "space_group": "Pmn2_1", "property": "electronic permittivity and Born charges", "method": {"name": "HSE06 perturbation theory, with the ions held, on the structure from r²SCAN", "program": "dft", "known_error": "In our tests of HSE06 on 19 crystals without moments, the electronic permittivity was typically 2% from the measured one, and at worst 35% too low."}, "notes": ["Those differ slightly, which adds to the error of any difference between the runs, and can by itself fail a check.", "The indices and the reflectance, at normal incidence, hold well below the gap and above the vibrations, and the polarisability is by Clausius and Mossotti's relation. A single permittivity is a mean over directions, and the single index and the reflectance follow from the mean electronic permittivity. The principal indices are listed lowest first, and the birefringence is their spread.", "Tensors have x along a and y in the plane of a and b, and a Born tensor is that of the atom at its site's listed position, with a row for each direction of the field. An element's sites are numbered in the structure's order.", "The structure's stability wasn't tested in HSE06.", "The remaining notes are on the crystal's structure and ground state.", "The gap of an oxide of Zn, Cd, In or tetravalent Sn in r²SCAN is often half the real one."], "caution": "Some of these results are doubtful; see the notes after them.", "values": {"electronic_permittivity": 5.13, "refractive_index": 2.26, "principal_refractive_indices": [2.251, 2.26, 2.281], "birefringence": 0.03, "reflectance_below_the_gap": 0.15, "electronic_polarisability_Å3_per_formula_unit": 25.1, "electronic_permittivity_tensor": [[5.07, 0, 0], [0, 5.11, 0], [0, 0, 5.2]], "born_charges_e": [{"site": "Cd1", "mean": 2.26, "tensor": [[2.15, 0, 0], [0, 2.31, -0.02], [0, -0.01, 2.32]]}, {"site": "Cd2", "mean": 2.22, "tensor": [[2.19, 0, 0], [0, 2.19, 0], [0, -0.01, 2.28]]}, {"site": "Cd3", "mean": 2.26, "tensor": [[2.27, 0, 0.01], [-0.02, 2.21, 0.01], [-0.01, 0, 2.31]]}, {"site": "O", "mean": -2.71, "tensor": [[-2.7, 0, 0], [0, -2.69, 0.02], [0, 0.05, -2.72]]}, {"site": "S1", "mean": -2.11, "tensor": [[-2.15, 0, 0], [0, -2.04, -0.15], [0, 0.07, -2.15]]}, {"site": "S2", "mean": -2.1, "tensor": [[-2.02, -0.14, 0.13], [0.04, -2.09, -0.08], [-0.07, 0.01, -2.18]]}]}, "structure": {"cell": {"a": 8.03, "b": 6.96, "c": 6.507}, "sites": [["Cd", "2a", 0, 0.1262, 0], ["Cd", "2a", 0, 0.8214, 0.4485], ["Cd", "4b", 0.2285, 0.6793, 0.0023], ["O", "2a", 0, 0.8263, 0.1096], ["S", "2a", 0, 0.1543, 0.6091], ["S", "4b", 0.2465, 0.3294, 0.1117]], "relaxed_in": "r²SCAN", "starting_structure": "a calculated one from the Alexandria database"}, "ground_state": {"method": "r²SCAN", "program": "dft", "energy_above_hull_meV_per_atom": 37, "magnetic_order": "none"}, "notes_on_the_results": {"notes": ["The field's k-mesh was a little too coarse. So HSE06's response is corrected by two thirds of the change that r²SCAN shows from that mesh to a converged one, since HSE06's electronic permittivity changed by about that share in our tests. Uncorrected, the mean electronic permittivity is 5.00.", "Where the gap without exact exchange is narrow or closed, as it is here, HSE06's electronic permittivity can be far off."]}, "run_times": {"this_property": ["HSE06 single point (16 atoms, 24 k-points): 40 s on 16 vCPUs (AMD EPYC).", "HSE06 DFPT permittivity and Born charges with their ground state (16 atoms, 24 k-points): 19 min on 32 vCPUs (AMD EPYC).", "r²SCAN DFPT permittivity and Born charges with their ground state (16 atoms, 24 k-points): 2.0 min on 16 vCPUs (AMD EPYC).", "r²SCAN DFPT permittivity and Born charges with their ground state (16 atoms, 72 k-points, 336-point k-mesh for the density and further k-points of its own for the field's response): 5.5 min on 16 vCPUs (AMD EPYC).", "Together these used 12 vCPU-hours."]}}